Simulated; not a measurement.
{"subject": "A step of wet etching: the In–N bond of InCl₂(H₂O)–NH₂, attacked in water by HCl, with 3 further water molecules", "context": "The cluster is a free molecule that stands for one site of InN, with no lattice to hold it. A metal starts with at most four neighbours here, fewer than it has in many solids, and so may react far more easily than its film. Its levels include its uptake of water, which is taken to be fast, so they aren't like for like with a nonmetal's. It can take up only the case's own few waters, which it shares with any second metal, so it may still have too few. The etchant is met in hydrochloric acid and the SC-2 clean. Clusters and etchants are crossed systematically, so this needn't be a workable etch, and one step's rate isn't a film's etch rate.", "cluster_smiles": "[OH2]->[In:1]([Cl])([Cl])[NH2:2]", "etchant_smiles": "[ClH:3]", "numbered_atoms": "1 is the centre, 2 leaves it, and 3 or an atom like it attacks. Protons on N, O, S and halogens are free to move, so the names are of the starting forms.", "total_charge": 0, "method": {"search": "A learned potential (OrbMol-v2), with a correction for the solvent that we fitted to DFT, searched at random for the complexes, intermediates and saddles, with protons passing directly or by way of the other molecules. It kept only paths on which the named etchant breaks the named bond, though a water may bind the centre too, and which leave the cluster's other bonds whole. So an attack by another of the molecules, on another bond or on a capping group may be faster. Most of that search ran on a quicker network that we taught to copy the potential, which then refined the lowest. A second search tried more of the waters on each metal, and other ways of sharing them and their protons, at the minima and saddles of the likelier paths, and a third did so again at those that then seemed to decide the barrier. DFT converged those that seemed clearly lower, and ωB97M-V chose among them. B3LYP-D4 binds each of a metal's ligands about 10 kJ/mol more weakly than ωB97M-V. That, and its liking for H₃O⁺, were then allowed for in choosing those forms, the paths and the side wells. All structures are closed shells, so no path by way of radicals, or of the solid's own electrons and holes, was searched.", "structures_and_vibrations": "B3LYP-D4 in PySCF, in a C-PCM continuum of water with SMD's radii (but at least 2 Å for metals), then converged the lowest candidates, followed each saddle downhill to both its ends by relaxations in short steps, and gave the vibrations, by differences of its forces. Its basis is def2-SVP on H to F, and def2-TZVP on heavier atoms without the main groups' f functions, with diffuse functions on N, chalcogens and halogens. Every structure, vibration and energy here is from DFT or beyond. ", "energies": "Final energies are single points by PySCF, in the def2-TZVPD basis with density fitting, in SMD's continuum of water at 25 °C, with SMD18's radii for Br and I and at least 2 Å for each metal. Elements past Kr have def2's scalar-relativistic core potentials, and there is no other relativity, no spin–orbit coupling and no counterpoise correction. The second continuum is C-PCM, with 1.2 times the van der Waals radii (1.32 Å for H, and at least 2.4 Å for metals) and no surface tensions. The values in a vacuum are on the same structures. There most ions with two or more negative charges don't bind their last electrons, which only the basis holds in. CCSD(T) is a composite estimate of its basis limit in a vacuum, with ωB97M-V's solvation energy added: Hartree–Fock in quadruple zeta, MP2's correlation extrapolated from triple and quadruple zeta (both by PySCF), and Psi4's DLPNO-CCSD(T) less its local MP2 in triple zeta, with its normal cut-offs, but for a tight one on pairs and looser ones on triples. The bases are jun-cc-pV(n+d)Z for H, B to F and Al to Cl, cc-pwCVnZ for the d block, and aug-cc-pwCVnZ less its highest diffuse shell for the heavier p block, with core potentials from Cu on. The d block's outer cores and the heavier p block's d shells are correlated, and other cores are frozen. On 14 small reactions of ours, the local approximation was 0.014 eV (0.6% of their mean size) from canonical CCSD(T) on average, and at most 0.04 eV (3%), and bound every complex a little too weakly.", "charges_and_bond_orders": "Charges, Wiberg's bond orders (both in intrinsic atomic orbitals) and frontier levels are ωB97M-V's in SMD. Atoms are numbered by their lines in that point's own structure, and angles are in degrees.", "free_energies": "A free energy adds to each method's energy the zero-point and thermal terms of a rigid rotor and harmonic oscillator, with Grimme's free-rotor entropy for soft modes, at 1 mol/L. Each state is the lowest arrangement that was found for it, with no symmetry number or entropy of conformers, so values are for one bond. Changes of conformer and of hydrogen bonds, the moves of protons away from an intermediate's centre or within the reactants' and products' complexes, and a metal's uptake of water are all taken to be fast.", "barriers_and_rates": "The barrier is the largest rise in free energy along the path, from the separate reactants, their complex, or any intermediate that is reached before that rise's top. B3LYP-D4, with estimated thermal terms, judges which minima off the path are so reached. But where such a minimum seemed deep enough to raise the barrier, and its way in lay within about 30 kJ/mol of that top, ωB97M-V at 25 °C settles it for all methods. Every method's barrier is along the path that is lowest by ωB97M-V, which needn't be its own lowest. Rates are Eyring's, with no tunnelling or recrossing. The continuum is that of pure water at 25 °C at every temperature, which is a rough stand-in for a hot or concentrated bath, and its own entropy is counted in the energy. Bringing molecules together costs a gas's entropy here, so a barrier from the separate reactants probably grows too fast with temperature, by roughly 15 kJ/mol in 100 K, and these rates give no reliable activation energy."}, "known_errors": "These calculations missed their check against measurements, in every method. On 31 measured rates of molecules in water, ωB97M-V's barriers are 13 kJ/mol (17%) off on average, which is over a hundredfold in rate. It orders 49 of 53 clearly different pairs of molecules' rates rightly, but its differences are about as far off as the measured ones are large. Against 19 etch rates of Si, Ge and their compounds, each taken as one site's barrier, it's 27 kJ/mol (30%) off, and orders only 16 of 21 clear pairs rightly, so it doesn't predict selectivities. Its 22 activation energies are 30 kJ/mol (51%) too low on average. No molecule tested an oxidation, fluoride's attack on Si, or any bond of Si or Ge but Si–O, and nothing tested HfO₂, ZrO₂, a low-k film or any III–V compound but AlN. For metals, ωB97M-V's barriers are 15 kJ/mol (29%) too low on average for eight exchanges on dissolved Al and Ga. Against nine etch rates of metals' oxides they are 44 (54%) too low, and order only 8 of 14 clear pairs rightly. In our own tests, three new searches in place of the one, with an earlier and less thorough way of following them up, moved 102 barriers by 4 kJ/mol (6%) on average, 13 of them by over 10, and by at most 26. Converging and vibrating the structures again in a triple-zeta basis on every atom moved 21 smaller cases' barriers by 1.2 kJ/mol (1.4%) on average, and by at most 4. The forces leave out the grid's response. Adding it, on a finer grid, moved 34 structures' free energies by 0.3 kJ/mol on average (0.4% of a typical barrier), and by at most 3.", "separate_reactants": {"about": "The zero of every level is the cluster alone at 1 mol/L, and the etchant together with its waters at 1 mol/L, each in the continuum. That leaves out the coming together of Cl⁻ and H₃O⁺ from a dilute bath, whose free energy is +22 kJ/mol by ωB97M-V at 1 mol/L, from three waters round each. The cluster's form has NH₃(In) and OH(In) in place of the named form's NH₂(In) and OH₂(In), since none was found that is clearly lower by ωB97M-V. Its metal has taken up no more water there, so the other levels include any that it then binds.", "cluster": {"centre": "In2", "centre's_charge": 1.39, "centre's_neighbours": [{"atoms": "In2–N1", "group": "NH₃, which leaves", "length_ang": 2.212, "bond_order": 0.4, "charge": -0.82, "hydrogen_bonds_accepted": 0}, {"atoms": "In2–O3", "group": "OH", "length_ang": 2.044, "bond_order": 0.6, "charge": -0.99, "hydrogen_bonds_accepted": 0, "angle_from_the_leaving_atom": 104}, {"atoms": "In2–Cl4", "group": "Cl", "length_ang": 2.409, "bond_order": 0.71, "charge": -0.52, "hydrogen_bonds_accepted": 0, "angle_from_the_leaving_atom": 106}, {"atoms": "In2–Cl5", "group": "Cl", "length_ang": 2.409, "bond_order": 0.71, "charge": -0.53, "hydrogen_bonds_accepted": 0, "angle_from_the_leaving_atom": 106}], "highest_filled_eV": -10.708, "lowest_empty_eV": 0.014}, "etchant_with_its_waters": {"molecules": "Cl⁻ + H₃O⁺ + 2 H₂O", "highest_filled_eV": -9.665}}, "mechanism": "binding first: the metal takes a new group, beside its waters or in place of one, and the bond breaks afterwards", "lowest_path_found": [{"point": "the reactants' complex", "molecules": "InH₉NO₃Cl₂⁺ + Cl⁻ + H₂O", "free_energy_at_25_C_kJ_per_mol": {"ωB97M-V": -60.9, "PBE0-D3(BJ)": -46.1, "r²SCAN-D4": -56.4, "LC-ωPBE-D3(BJ)": -52.7, "ωB97M-V in C-PCM": -73.7}, "energy_without_thermal_terms_by_ωB97M-V_kJ_per_mol": -125.6, "centre": "In2", "centre's_charge": 1.34, "centre's_neighbours": [{"atoms": "In2–N5", "group": "NH₃, which leaves", "length_ang": 2.253, "bond_order": 0.36, "charge": -0.81, "hydrogen_bonds_accepted": 0}, {"atoms": "In2–O1", "group": "OH₂", "length_ang": 2.293, "bond_order": 0.26, "charge": -0.73, "hydrogen_bonds_accepted": 0, "angle_from_the_leaving_atom": 86}, {"atoms": "In2–Cl3", "group": "Cl", "length_ang": 2.463, "bond_order": 0.65, "charge": -0.56, "hydrogen_bonds_accepted": 0, "angle_from_the_leaving_atom": 96}, {"atoms": "In2–Cl4", "group": "Cl", "length_ang": 2.466, "bond_order": 0.65, "charge": -0.56, "hydrogen_bonds_accepted": 0, "angle_from_the_leaving_atom": 96}, {"atoms": "In2–O8", "group": "OH₂", "length_ang": 2.262, "bond_order": 0.28, "charge": -0.75, "hydrogen_bonds_accepted": 0, "angle_from_the_leaving_atom": 87}, {"atoms": "In2–O9", "group": "OH₂", "length_ang": 2.281, "bond_order": 0.28, "charge": -0.72, "hydrogen_bonds_accepted": 0, "angle_from_the_leaving_atom": 168}]}, {"point": "saddle 1", "what": "Between the two ends of its descents, In2–Cl6 forms.", "unstable_mode_per_cm": "54i", "that_mode_mostly_changes": ["In2–Cl6"], "free_energy_at_25_C_kJ_per_mol": {"ωB97M-V": -34.5, "PBE0-D3(BJ)": -24.5, "r²SCAN-D4": -28.5, "LC-ωPBE-D3(BJ)": -28.2, "ωB97M-V in C-PCM": -47.8}, "energy_without_thermal_terms_by_ωB97M-V_kJ_per_mol": -97.6, "centre": "In2", "centre's_charge": 1.29, "centre's_neighbours": [{"atoms": "In2–N5", "group": "NH₃, which leaves", "length_ang": 2.202, "bond_order": 0.41, "charge": -0.81, "hydrogen_bonds_accepted": 0}, {"atoms": "In2–O1", "group": "OH₂", "length_ang": 2.27, "bond_order": 0.28, "charge": -0.74, "hydrogen_bonds_accepted": 0, "angle_from_the_leaving_atom": 85}, {"atoms": "In2–Cl3", "group": "Cl", "length_ang": 2.432, "bond_order": 0.68, "charge": -0.54, "hydrogen_bonds_accepted": 0, "angle_from_the_leaving_atom": 105}, {"atoms": "In2–Cl4", "group": "Cl", "length_ang": 2.409, "bond_order": 0.73, "charge": -0.51, "hydrogen_bonds_accepted": 0, "angle_from_the_leaving_atom": 148}, {"atoms": "In2–Cl6", "group": "Cl", "length_ang": 3.422, "bond_order": 0.15, "charge": -0.72, "hydrogen_bonds_accepted": 3, "angle_from_the_leaving_atom": 66}, {"atoms": "In2–O8", "group": "OH₂", "length_ang": 2.274, "bond_order": 0.28, "charge": -0.74, "hydrogen_bonds_accepted": 0, "angle_from_the_leaving_atom": 84}]}, {"point": "intermediate 1", "what": "an intermediate with the bond whole, and a new group other than water on the metal", "molecules": "InH₇NO₂Cl₃ + 2 H₂O", "free_energy_at_25_C_kJ_per_mol": {"ωB97M-V": -68.3, "PBE0-D3(BJ)": -53.2, "r²SCAN-D4": -60.7, "LC-ωPBE-D3(BJ)": -58.7, "ωB97M-V in C-PCM": -86.1}, "energy_without_thermal_terms_by_ωB97M-V_kJ_per_mol": -132.3, "centre": "In2", "centre's_charge": 1.22, "centre's_neighbours": [{"atoms": "In2–N5", "group": "NH₃, which leaves", "length_ang": 2.268, "bond_order": 0.33, "charge": -0.81, "hydrogen_bonds_accepted": 0}, {"atoms": "In2–O1", "group": "OH₂", "length_ang": 2.322, "bond_order": 0.24, "charge": -0.74, "hydrogen_bonds_accepted": 0, "angle_from_the_leaving_atom": 82}, {"atoms": "In2–Cl3", "group": "Cl", "length_ang": 2.488, "bond_order": 0.61, "charge": -0.58, "hydrogen_bonds_accepted": 0, "angle_from_the_leaving_atom": 91}, {"atoms": "In2–Cl4", "group": "Cl", "length_ang": 2.51, "bond_order": 0.59, "charge": -0.55, "hydrogen_bonds_accepted": 1, "angle_from_the_leaving_atom": 167}, {"atoms": "In2–Cl6", "group": "Cl", "length_ang": 2.489, "bond_order": 0.61, "charge": -0.58, "hydrogen_bonds_accepted": 0, "angle_from_the_leaving_atom": 91}, {"atoms": "In2–O8", "group": "OH₂", "length_ang": 2.327, "bond_order": 0.24, "charge": -0.74, "hydrogen_bonds_accepted": 0, "angle_from_the_leaving_atom": 82}]}, {"point": "saddle 2", "what": "Between the two ends of its descents, In2–N5 breaks.", "unstable_mode_per_cm": "139i", "that_mode_mostly_changes": ["In2–N5"], "free_energy_at_25_C_kJ_per_mol": {"ωB97M-V": -18.9, "PBE0-D3(BJ)": -5.5, "r²SCAN-D4": -12.0, "LC-ωPBE-D3(BJ)": -7.9, "ωB97M-V in C-PCM": -34.1}, "energy_without_thermal_terms_by_ωB97M-V_kJ_per_mol": -78.1, "centre": "In2", "centre's_charge": 1.2, "centre's_neighbours": [{"atoms": "In2–N5", "group": "NH₃, which leaves", "length_ang": 3.03, "bond_order": 0.09, "charge": -0.84, "hydrogen_bonds_accepted": 1}, {"atoms": "In2–O1", "group": "OH₂", "length_ang": 2.31, "bond_order": 0.26, "charge": -0.74, "hydrogen_bonds_accepted": 0, "angle_from_the_leaving_atom": 78}, {"atoms": "In2–Cl3", "group": "Cl", "length_ang": 2.46, "bond_order": 0.65, "charge": -0.55, "hydrogen_bonds_accepted": 0, "angle_from_the_leaving_atom": 86}, {"atoms": "In2–Cl4", "group": "Cl", "length_ang": 2.442, "bond_order": 0.67, "charge": -0.53, "hydrogen_bonds_accepted": 0, "angle_from_the_leaving_atom": 164}, {"atoms": "In2–Cl6", "group": "Cl", "length_ang": 2.445, "bond_order": 0.67, "charge": -0.54, "hydrogen_bonds_accepted": 0, "angle_from_the_leaving_atom": 80}, {"atoms": "In2–O8", "group": "OH₂", "length_ang": 2.202, "bond_order": 0.31, "charge": -0.75, "hydrogen_bonds_accepted": 0, "angle_from_the_leaving_atom": 62}]}, {"point": "the products' complex", "molecules": "InH₃O₂Cl₃⁻ + NH₄⁺ + 2 H₂O", "free_energy_at_25_C_kJ_per_mol": {"ωB97M-V": -49.1, "PBE0-D3(BJ)": -41.4, "r²SCAN-D4": -47.3, "LC-ωPBE-D3(BJ)": -42.4, "ωB97M-V in C-PCM": -67.0}, "energy_without_thermal_terms_by_ωB97M-V_kJ_per_mol": -111.1, "centre": "In2", "centre's_charge": 1.21, "centre's_neighbours": [{"atoms": "In2–N5", "group": "NH₄, which leaves", "length_ang": 3.955, "bond_order": 0, "charge": -0.62, "hydrogen_bonds_accepted": 0}, {"atoms": "In2–O1", "group": "OH", "length_ang": 2.102, "bond_order": 0.46, "charge": -0.9, "hydrogen_bonds_accepted": 2}, {"atoms": "In2–Cl3", "group": "Cl", "length_ang": 2.503, "bond_order": 0.61, "charge": -0.59, "hydrogen_bonds_accepted": 0}, {"atoms": "In2–Cl4", "group": "Cl", "length_ang": 2.454, "bond_order": 0.64, "charge": -0.54, "hydrogen_bonds_accepted": 1}, {"atoms": "In2–Cl6", "group": "Cl", "length_ang": 2.436, "bond_order": 0.68, "charge": -0.54, "hydrogen_bonds_accepted": 0}, {"atoms": "In2–O9", "group": "OH₂", "length_ang": 2.337, "bond_order": 0.24, "charge": -0.76, "hydrogen_bonds_accepted": 0}]}], "barrier": {"at_25_C_kJ_per_mol": {"ωB97M-V": 49.4, "PBE0-D3(BJ)": 47.7, "r²SCAN-D4": 48.7, "LC-ωPBE-D3(BJ)": 50.8, "ωB97M-V in C-PCM": 52.0}, "range_over_the_methods_kJ_per_mol": 4.3, "that_range_as_percent_of_ωB97M-V's_barrier": 9, "by_ωB97M-V_it_runs": "from intermediate 1 to saddle 2", "its_parts_by_ωB97M-V_kJ_per_mol": {"energy_in_a_vacuum": 31.3, "the_continuum": 22.9, "zero_point_energy": -5.2, "thermal_enthalpy": -0.5, "minus_T_times_entropy": 1.0}, "the_same_rise_by_the_structures'_B3LYP-D4_kJ_per_mol": 50.8}, "rates": [{"celsius": 25, "barrier_by_ωB97M-V_kJ_per_mol": 49.4, "log10_of_the_rate_per_second_with_1_mol_per_L_of_etchant_with_its_parts_together": {"ωB97M-V": 4.1, "PBE0-D3(BJ)": 4.4, "r²SCAN-D4": 4.3, "LC-ωPBE-D3(BJ)": 3.9, "ωB97M-V in C-PCM": 3.7}}, {"celsius": 80, "barrier_by_ωB97M-V_kJ_per_mol": 49.8, "log10_of_the_rate_per_second_with_1_mol_per_L_of_etchant_with_its_parts_together": {"ωB97M-V": 5.5, "PBE0-D3(BJ)": 5.8, "r²SCAN-D4": 5.6, "LC-ωPBE-D3(BJ)": 5.3, "ωB97M-V in C-PCM": 5.1}}], "net_reaction": {"about": "That bond's reaction with the neutral reagent, between separate molecules in the continuum with no explicit water, each at 1 mol/L but for water, which is pure. The form of [NH2][In](<-[OH2])([Cl])[Cl] that is used has NH₃(In) and OH(In) in place of the named form's NH₂(In) and OH₂(In), since none was found that is clearly lower by ωB97M-V. Against eight measured equilibria, ωB97M-V's net reactions are 28 kJ/mol (109%) too favourable for the four in which HF replaces a borate's OH, and 6 (47%) off on average for the rest.", "smiles": "Cl + [NH2][In](<-[OH2])([Cl])[Cl] >> N + [OH2]->[In]([Cl])([Cl])[Cl]", "free_energy_at_25_C_kJ_per_mol": {"ωB97M-V": -38.1, "PBE0-D3(BJ)": -38.2, "r²SCAN-D4": -36.3, "LC-ωPBE-D3(BJ)": -31.1, "CCSD(T)": -37.6, "ωB97M-V in C-PCM": -32.3}, "energy_without_thermal_terms_by_ωB97M-V_kJ_per_mol": -42.4}, "starts_in_the_search": 11072, "series": ["InCl₂(H₂O) bound to an element of group V, in which what changes is the group that leaves", "InCl₂(H₂O)–NH₂ with each etchant"], "structures_ang": {"the separate cluster": ["N 1.409 0.101 0.429", "In -0.734 -0.226 -0.012", "O -1.069 0.912 -1.676", "Cl -1.932 0.441 1.968", "Cl -0.976 -2.603 -0.320", "H 1.717 -0.446 1.240", "H 1.602 1.088 0.631", "H 1.998 -0.170 -0.366", "H -2.014 0.902 -1.893"], "the reactants' complex": ["O 1.108 -0.656 0.965", "In 0.158 1.270 0.160", "Cl 0.771 2.433 2.243", "Cl -1.074 3.045 -1.027", "N 2.131 1.611 -0.874", "Cl -1.151 -2.292 2.316", "O -1.394 -2.466 -0.814", "O -0.352 -0.143 -1.531", "O -1.767 0.477 1.091", "H 0.465 -1.236 1.453", "H 1.470 -1.216 0.257", "H 2.359 2.608 -0.922", "H 2.902 1.146 -0.385", "H -2.165 1.080 1.741", "H 2.118 1.253 -1.834", "H -1.341 -2.521 0.170", "H -0.866 -3.213 -1.136", "H -0.747 -1.029 -1.260", "H -1.654 -0.393 1.560", "H -0.970 0.243 -2.173"], "saddle 1": ["O -0.141 -1.390 2.120", "In 1.073 0.001 0.800", "Cl 3.170 -1.082 1.391", "Cl 0.808 1.896 2.264", "N 0.271 -1.207 -0.857", "Cl -1.925 1.129 -0.402", "O -2.691 -1.231 1.481", "O 2.043 1.218 -0.858", "O 0.184 2.371 -2.320", "H -0.035 -1.238 3.073", "H -1.131 -1.377 1.934", "H 0.086 -2.174 -0.573", "H -0.617 -0.783 -1.159", "H -0.590 2.018 -1.820", "H 0.909 -1.229 -1.658", "H -2.593 -0.497 0.829", "H -2.987 -1.994 0.960", "H 1.385 1.694 -1.454", "H 0.114 1.982 -3.206", "H 2.669 1.891 -0.547"], "intermediate 1": ["O -0.149 -1.589 -0.132", "In 0.800 -0.148 1.423", "Cl 1.383 1.617 3.077", "Cl 2.570 0.423 -0.262", "N -1.106 -0.635 2.550", "Cl 1.949 -2.120 2.418", "O 1.179 0.600 -3.175", "O -0.614 1.380 0.383", "O -1.162 0.123 -1.934", "H -0.573 -1.094 -0.882", "H 0.492 -2.194 -0.539", "H -0.929 -0.744 3.553", "H -1.527 -1.506 2.218", "H -1.806 0.105 2.442", "H 1.312 1.498 -3.517", "H 1.671 0.580 -2.327", "H -0.913 1.054 -0.506", "H -0.203 2.245 0.226", "H -0.405 0.331 -2.542", "H -1.966 0.072 -2.474"], "saddle 2": ["O 0.207 -1.349 -0.258", "In 1.167 0.217 1.142", "Cl 1.563 1.913 2.879", "Cl 2.944 0.716 -0.457", "N -1.524 -0.230 2.459", "Cl 1.706 -1.736 2.511", "O 0.894 -0.590 -2.756", "O -0.542 1.401 0.416", "O -1.221 1.067 -2.116", "H 0.420 -1.189 -1.216", "H 0.527 -2.244 -0.059", "H -2.491 0.100 2.526", "H -1.121 -0.115 3.392", "H -1.575 -1.235 2.281", "H 1.773 -0.206 -2.590", "H 0.999 -1.184 -3.516", "H -0.816 1.255 -0.542", "H -1.206 0.955 1.001", "H -0.484 0.543 -2.504", "H -1.219 1.911 -2.594"], "the products' complex": ["O 1.397 -0.121 0.899", "In 0.049 1.344 1.575", "Cl 1.904 2.829 2.364", "Cl -0.987 2.996 0.086", "N 1.108 -0.474 -1.774", "Cl -1.056 1.022 3.722", "O -1.583 0.504 -1.978", "O 0.005 -2.399 1.084", "O -1.514 -0.153 0.694", "H 1.288 -0.332 -0.734", "H 2.297 0.081 1.196", "H 1.787 0.059 -2.326", "H 1.194 -1.468 -2.011", "H 0.146 -0.147 -1.995", "H -1.612 1.468 -1.839", "H -2.294 0.303 -2.606", "H -0.045 -2.749 1.985", "H 0.678 -1.669 1.119", "H -1.145 -1.063 0.818", "H -1.617 -0.032 -0.280"]}, "run_times": ["search by a learned potential (OrbMol-v2) plus a model of solvation, 8 runs (9 to 20 atoms): 28 to 1,248 s each on 16 vCPUs (AMD EPYC, Intel Xeon).", "convergence of saddles, with the descents to their ends, by B3LYP-D4 in C-PCM water, in PySCF, 2 runs (20 atoms): 457 to 541 s each on 8 vCPUs (AMD EPYC).", "relaxation of the lowest candidates by B3LYP-D4 in C-PCM water, in PySCF, 4 runs (20 atoms): 226 to 470 s each on 8 vCPUs (AMD EPYC).", "vibrations by B3LYP-D4 in C-PCM water, in PySCF, 5 runs (20 atoms): 452 to 611 s each on 16 vCPUs (AMD EPYC, Intel Xeon).", "def2-TZVPD single points in PySCF, in four functionals in SMD water, and in ωB97M-V also in C-PCM and a vacuum, 11 runs (2 to 20 atoms): 9 to 571 s each on 4 vCPUs (AMD EPYC).", "search by a learned potential (OrbMol-v2) plus a model of solvation, 4 runs (2 to 9 atoms): 9 to 190 s each on 4 vCPUs (AMD EPYC).", "relaxation of the lowest candidates by B3LYP-D4 in C-PCM water, in PySCF, 5 runs (2 to 11 atoms): 16 to 324 s each on 4 vCPUs (AMD EPYC, Intel Xeon).", "vibrations by B3LYP-D4 in C-PCM water, in PySCF, 5 runs (2 to 11 atoms): 7 to 170 s each on 4 vCPUs (AMD EPYC)."]}